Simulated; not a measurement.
{"formula": "MnCu3Au2", "space_group": "Fddd", "property": "Bader charges", "method": {"name": "r²SCAN, with Bader's analysis of the density", "program": "our DFT code", "known_error": "In our tests on over 100 crystals, our DFT code's and VASP's mean charges of an element differed by 0.01 e in the median, and by about 0.3 e at most, in perchlorates, where our DFT code's match a calculation with all the electrons."}, "notes": ["Sites are numbered by element in the order of the structure's list, and are given only where an element's atoms differ by 0.05 e or more.", "A Bader charge is not an oxidation state: in a salt it's usually smaller, and in an alloy it also counts how the atoms share the space.", "Our own script averages the atoms' charges, and gives any maximum of the density on a bond between two like atoms of a non-metal or metalloid to those atoms.", "Electrons between the atoms, as in an electride, count as an atom's unless the density has a maximum there.", "The values leave out spin–orbit coupling.", "The remaining notes are on the crystal's structure and ground state.", "The crystal's relaxation began in space group C2/c with 12 atoms in the primitive cell, and ended within 0.03 Å of the higher symmetry of space group Fddd.", "r²SCAN can give a metal moments that are too large, or that the real one lacks, and can choose the wrong order."], "values": {"mean_charges_e": {"Mn": 0.95, "Cu": 0.14, "Au": -0.68}, "charges_of_unlike_sites_e": {"Cu1": 0.1, "Cu2": 0.16}, "mean_basin_volumes_Å3": {"Mn": 10.8, "Cu": 12.0, "Au": 19.1}}, "structure": {"origin_choice": 2, "cell": {"a": 5.354, "b": 7.871, "c": 16.117}, "sites": [["Mn", "8a", 0.125, 0.125, 0.125], ["Cu", "8b", 0.125, 0.125, 0.625], ["Cu", "16g", 0.125, 0.125, 0.4645], ["Au", "16g", 0.125, 0.125, 0.2983]], "relaxed_in": "r²SCAN", "starting_structure": "a calculated one from the Alexandria database"}, "ground_state": {"method": "r²SCAN", "program": "our DFT code", "energy_above_hull_meV_per_atom": 45, "magnetic_order": "antiferromagnetic"}, "run_times": {"this_property": ["Our DFT code, r²SCAN single point with Bader charges (24 atoms, 300 k-points, spin-polarised): 4.7 min on 16 vCPUs (AMD EPYC)."]}}